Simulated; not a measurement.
{"formula": "Na3Be2F8", "space_group": "R-3m", "property": "magnetic ground state among collinear orders", "method": {"name": "r²SCAN", "program": "dft", "known_error": "On oxides and halides that come out as metals without a U in our tests, it told rightly whether a magnet has a net moment or is an antiferromagnet in 25 of 44, and gave moments to 32 of 38 that have no magnetic order. Its competing phases and elements may have used any of our builds. Put on one zero, their energies agreed within 0.13 meV per atom in nine of ten, but about one magnetic run in fifty ended in another state."}, "notes": ["The moments are spins alone, and a site's is that within a sphere whose radius is about 0.4 of its atom's shortest bond.", "A label such as F1 counts that element's sites, in the structure's order.", "r²SCAN can give a metal moments that are too large, or that the real one lacks, and can choose the wrong order."], "caution": "Some of these results are doubtful; see the notes after them.", "structure": {"cell": {"a": 5.241, "c": 17.958}, "sites": [["Na", "3a", 0, 0, 0], ["Na", "6c", 0, 0, 0.1967], ["Be", "6c", 0, 0, 0.4049], ["F", "6c", 0, 0, 0.3192], ["F", "18h", 0.1606, 0.8394, 0.5674]], "relaxed_in": "r²SCAN", "starting_structure": "a calculated one from the Alexandria database"}, "values": {"magnetic_order": "ferromagnetic", "kind_of_order_is_decided_in_this_method": false, "net_moment_μB_per_formula_unit": 1.0, "magnetisation_T": 0.082, "site_moments_μB": {"F1": 0.14, "F2": 0.1}, "spin_polarisation_at_fermi_level_percent": -100, "whole_band_gap_of_the_insulating_spin_eV": 8.77, "list_of_orders": [{"order": "parallel spins", "energy_meV_per_magnetic_atom": 0}, {"order": "no moments", "energy_meV_per_magnetic_atom": 8.8}]}, "ground_state": {"method": "r²SCAN", "program": "dft", "energy_above_hull_meV_per_atom": 73}, "notes_on_the_results": {"notes": ["A rougher run with slight opposed spins ended close enough in energy to parallel spins that those may not be the lowest, so the kind of order isn't decided.", "By their coarse meshes of k-points, the list's energies can be several meV off.", "The polarisation is averaged over about 0.1 eV, and is negative since it favours the minority spin.", "This is the lowest state found from eight collinear starts. The list's distances and energies, per F, are from rougher runs with fewer k-points, on the structure relaxed from parallel spins. With the full k-points, and relaxed only where that promised a gain, the best other state lies 8.8 meV per F higher. One rougher run, whose opposed spins are slight within the atomic spheres, ended 4.4 meV per F above parallel spins, and isn't counted among the other states. So parallel spins may lead by less or not at all.", "It is a half-metal, with its gap in the majority spin. The crystal's carriers and moments are those of holes in its anions' p bands. A functional without exact exchange spreads such holes too far, and so can a hybrid on the same symmetric structure. A real crystal would probably trap them, on single anions or in bonds between two, and not be a magnetic metal."]}}